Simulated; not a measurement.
{"formula": "Mg0.622Zn0.378Te", "space_group": "F-43m", "property": "random alloy", "of": {"alloy": "Mg1-xZnxTe", "x": 0.378}, "method": {"name": "r²SCAN+rVV10 on a special quasirandom cell of 90 atoms, at 0 K and without the entropy of mixing; the gap is HSE06's without spin–orbit coupling, self-consistent on one k-point, plus what a dense mesh adds in the end members, and with degenerate band edges averaged", "program": "The DFT code, and icet 4.0 for the arrangement", "known_error": "In our tests on 14 alloys of tetrahedral semiconductors, the gap (with spin–orbit coupling, where that was calculated) was on average 0.2 eV narrower than the measured one (mostly at low temperature); outside the nitrides the bowing was on average 0.1 eV off, and usually too small; and six alloys' interaction parameters lay on average 0.03 eV from those fitted to phase diagrams, usually above."}, "notes": ["The gap with spin–orbit coupling is HSE06's, less the 0.26 eV that the coupling takes from the end members' gaps in r²SCAN+rVV10, in proportion.", "The distances are means over each shared site's 4 nearest atoms.", "The formation energy is relative to hcp Mg, hcp Zn and trigonal Te."], "values": {"band_gap_eV": 2.81, "band_gap_with_spin_orbit_eV": 2.55, "gap_type": "direct", "valence_top_at": "Γ", "conduction_bottom_at": "Γ", "bowing_at_this_x_eV": 0.6, "end_members_gaps_in_this_structure_eV": {"MgTe": 3.33, "ZnTe": 2.32}, "mixing_energy_meV_per_atom": 15.2, "interaction_parameter_eV_per_shared_site": 0.13, "formation_energy_eV_per_atom": -0.827, "density_g_per_cm3": 4.44, "volume_Å3_per_atom": 31.32, "volume_above_vegards_law_percent": 0.0, "mean_nearest_neighbour_distances_Å": {"Mg–Te": 2.78, "Zn–Te": 2.66}}, "structure": {"cell": {"a": 6.304}, "sites": [[{"Mg": 0.622, "Zn": 0.378}, "4a", 0, 0, 0], ["Te", "4c", 0.25, 0.25, 0.25]], "relaxed_in": "r²SCAN+rVV10", "starting_structure": "one between the relaxed MgTe and ZnTe, both begun in the structure of MgTe, which is a calculated one from the Open Quantum Materials Database"}, "ground_state": {"method": "r²SCAN+rVV10", "program": "dft", "energy_above_hull_meV_per_atom": 15}, "notes_on_the_results": {"notes": ["The structure is the supercell's average, in MgTe's symmetry, and the atoms lie up to 0.20 Å from its sites. A learned potential took the relaxation's first steps, and DFT finished it."]}, "run_times": {"this_property": ["r²SCAN+rVV10 single point, 3 runs (2 atoms): from 2 s (5×5×5 k-mesh) to 6 s (8×8×8 k-mesh) on 4 vCPUs, summing to 12 s.", "r²SCAN+rVV10 relaxation (2 atoms, 5×5×5 k-mesh, 4 steps): 3 s on 4 vCPUs (Intel Xeon 6975P-C).", "r²SCAN+rVV10 single point with band energies, 2 runs (2 atoms, 5×5×5 k-mesh): 2 s (bands at 47 k-points) and 2 s (bands at 11 k-points) on 4 vCPUs (AMD EPYC).", "r²SCAN+rVV10+SOC single point with band energies, 2 runs (2 atoms, 5×5×5 k-mesh): 3 s (bands at 8 k-points) and 3 s (with a search for the band edges over many further k-points) on 4 vCPUs (AMD EPYC).", "The learned potential PET-MAD, first guess at the structure, which DFT may not use (2 atoms): 7 s on 4 vCPUs (AMD EPYC).", "r²SCAN+rVV10 single point, 4 runs (2 atoms): from 4 s to 10 s (both of those: 360 k-points) on 4 vCPUs (AMD EPYC), summing to 24 s.", "r²SCAN+rVV10 relaxation (2 atoms, 6×6×6 k-mesh, 4 steps): 7 s on 4 vCPUs (AMD EPYC).", "r²SCAN+rVV10 relaxation (90 atoms, 2×2×2 k-mesh, 4 steps): 2.3 min on 16 vCPUs (AMD EPYC).", "r²SCAN+rVV10 single point with band energies, 4 runs (2 atoms): from 3 s to 6 s (both of those: 45 k-points, bands at 5 k-points) on 4 vCPUs (AMD EPYC), summing to 19 s.", "r²SCAN+rVV10 single point with band energies (90 atoms, 1 k-point, bands at 5 k-points): 57 s on 16 vCPUs (AMD EPYC).", "The learned potential PET-MAD, relaxations of the shaken end members, with the choice of their supercell (90 atoms): 50 s on 4 vCPUs (AMD EPYC).", "HSE06 single point with band energies, 4 runs (2 atoms, bands at 5 k-points): from 4 s (4×4×4 k-mesh) to 9 s (6×6×6 k-mesh) on 16 vCPUs, summing to 29 s.", "icet and the learned potential PET-MAD, search for a special quasirandom structure, and its relaxation to start DFT from (90 atoms): 58 s on 4 vCPUs (AMD EPYC).", "r²SCAN+rVV10+SOC single point with band energies, 2 runs (2 atoms, 45 k-points, bands at 5 k-points): 7 to 8 s each on 4 vCPUs (AMD EPYC).", "HSE06 single point with unfolded bands (90 atoms, 1 k-point, bands at 2 k-points): 39 min on 32 vCPUs (AMD EPYC).", "Together these used 22 vCPU-hours.", "Of these, the runs added for a random alloy's supercell (methods run: r²SCAN+rVV10, a learned potential, HSE06, r²SCAN+rVV10+SOC) used 22 vCPU-hours.", "A calculation may also rest on runs that weren't added for it.", "Its runs, timed or not, include those on its pure end members."]}}